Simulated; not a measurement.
{"formula": "YCr2Si2", "space_group": "I4/mmm", "property": "electric field gradients and quadrupole couplings", "method": {"name": "r²SCAN", "program": "dft", "known_error": "In our tests on 74 crystals, none a known magnet or with a U, 83 quadrupole couplings lay typically 10% from the measured ones, but small ones can be far off, and in four salts with nearly degenerate d orbitals Fe's Mössbauer splittings were mostly 1.6 to 3 times too large."}, "notes": ["The gradients are for atoms at rest. Vzz is the tensor's principal value of largest size. A coupling is the size of eQVzz/h, for the isotope's tabulated quadrupole moment Q (Stone, IAEA, INDC(NDS)-0833, 2021).", "The gradients are those of the magnetic state, whose order, uneven filling of the orbitals or slight distortion can give a site a gradient or an asymmetry that the structure's symmetry forbids. Where it makes a site's atoms differ, the largest is given. An NQR line leaves out the hyperfine field of that order, which would split it.", "The remaining notes are on the crystal's structure and ground state.", "r²SCAN can give a metal moments that are too large, or that the real one lacks, and can choose the wrong order.", "r²SCAN's large moments on Cr made several metals' volumes over 5% too large in our tests."], "caution": "Some of these results are doubtful; see the notes after them.", "structure": {"cell": {"a": 3.981, "c": 10.702}, "sites": [["Y", "2a", 0, 0, 0], ["Cr", "4d", 0, 0.5, 0.25], ["Si", "4e", 0, 0, 0.3886]], "relaxed_in": "r²SCAN", "starting_structure": "a calculated one from the Materials Project"}, "values": {"sites": {"Y": {"Vzz_1e21_V_per_m2": -2.15, "asymmetry": 0.0}, "Cr": {"Vzz_1e21_V_per_m2": 2.06, "asymmetry": 0.0, "Vzz_axis": "along c", "isotope": "53Cr", "quadrupole_coupling_size_MHz": 7.46, "highest_NQR_line_MHz": 3.73}, "Si": {"Vzz_1e21_V_per_m2": 1.9, "asymmetry": 0.0}}}, "ground_state": {"method": "r²SCAN", "program": "dft", "energy_above_hull_meV_per_atom": 0, "magnetic_order": "antiferromagnetic"}, "notes_on_the_results": {"notes": ["By Löwdin's projections, Cr's d orbitals hold 5.05 electrons, and dxy + dx²−y² − (dxz + dyz)/2 − dz² is +0.07, with z along the axis of Vzz. These counts move charge from anions to cations, so they compare only between sites with like neighbours, and to about 0.03 electron. A positive imbalance makes Vzz more positive, but uneven p orbitals, which aren't counted, often outweigh it.", "At Y and Si, a coarser mesh of k-points may change the gradient by up to a quarter, or by 0.04 × 10²¹ V/m² where it is small."]}, "run_times": {"this_property": ["r²SCAN single point with electric field gradients (5 atoms, 4,500 k-points, spin-polarised): 37 s on 16 vCPUs (AMD EPYC).", "r²SCAN single point with electric field gradients (5 atoms, 2,048 k-points, spin-polarised): 64 s on 4 vCPUs (AMD EPYC).", "r²SCAN single point (5 atoms, 972 k-points, spin-polarised): 41 s on 4 vCPUs (AMD EPYC).", "Together these used 17 vCPU-minutes."]}}